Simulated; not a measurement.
{"formula": "CdSe", "space_group": "P6_3mc", "property": "point defect", "of": {"defect": "O on Se's site", "site": ["Se", "2b", "1/3", "2/3", 0.4379]}, "method": {"name": "HSE06 supercell at one k-point, with the atoms held where r²SCAN+rVV10 left them after a search in PBEsol, and corrected for its size", "program": "VASP 6.6.1, with our DFT code for the band gap and the permittivities, and pydefect 0.10.1 for the correction", "known_error": "This sort of defect wasn't checked systematically, but donors' levels deeper than 0.1 eV were 0.3 eV from measured ones on average, and anion vacancies' 0.5 eV."}, "notes": ["Charges from +2 to −2 were calculated, in a supercell of 56 atoms whose images lie 11.4 Å apart. There, at one mean-value k-point, away from Γ, VASP relaxed 16 defect structures with PBEsol, and then, with r²SCAN+rVV10, the best at each charge that the defect held. A relaxation stops, often at its first step in the second functional, once it is predicted to gain under 4 meV more in the first or 8 meV in the second, and that gain is counted. One that runs out of steps may have up to 50 meV left. The size correction (after Kumagai and Oba) uses a static permittivity of 9.7 to 9.9 by axis. Of two sites it is on the one that is lowest at a charge of 0, by 0.04 eV in PBEsol. Its other charges were started only there, and on another site its levels may differ.", "VASP then ran HSE06 on one of the defect's structures and on the perfect cell, with the atoms held. Those are the states that were stable in r²SCAN or might become so, and the hybrid hasn't tested any other charge. The valence-band top is the perfect cell's highest level, moved by r²SCAN's step from its k-point to the true top, and the gap of 1.6 eV is HSE06's by our DFT code.", "An electron that might trap itself beside it wasn't sought. Only the nearest neighbours are listed, so longer bonds may be left out.", "The remaining notes are on the crystal's structure and ground state.", "A crystal with this formula and space group has been made, but this one began from another, predicted structure, and needn't have the same arrangement of atoms."], "caution": "The crystal's structure or ground state is in some doubt; see the notes after the results.", "values": {"host_band_gap_eV": 1.55, "stable_charges": [0], "transition_levels": []}, "structure": {"cell": {"a": 4.316, "c": 14.081}, "sites": [["Cd", "2a", 0, 0, 0], ["Cd", "2b", "1/3", "2/3", 0.2501], ["Se", "2a", 0, 0, 0.1877], ["Se", "2b", "1/3", "2/3", 0.4379]], "relaxed_in": "r²SCAN+rVV10", "starting_structure": "a calculated one from the Open Quantum Materials Database"}, "ground_state": {"method": "r²SCAN+rVV10", "program": "our DFT code", "energy_above_hull_meV_per_atom": 0, "magnetic_order": "none"}, "notes_on_the_results": {"notes": ["The defect is neutral at every Fermi level, with no level found in the gap. No positive state was found to be stable in the gap. No negative state was found to be stable in the gap.", "Counting from the valence-band top, the study from r²SCAN+rVV10's energies, in the same gap, has no level in the gap.", "At a charge of 0, it has 4 Cd at 2.26 Å, where Se had 4 Cd at 2.64 Å.", "The remaining notes are on the crystal's structure and ground state.", "At its size, the gap in r²SCAN+rVV10 is typically 20 to 40% too narrow, by our tests, and can be under half the real one."]}, "run_times": {"this_property": ["Our DFT code, r²SCAN single point, 2 runs (8 atoms): 8 s (54 k-points) and 14 s (243 k-points) on 4 vCPUs (AMD EPYC).", "Our DFT code, r²SCAN single point with band energies, 3 runs (8 atoms): from 9 s (54 k-points, bands at 3 k-points) to 13 s (54 k-points, bands at 46 k-points) on 4 vCPUs (AMD EPYC), summing to 34 s.", "Our DFT code, HSE06 single point (8 atoms, 98 k-points): 45 s on 16 vCPUs (AMD EPYC).", "Our DFT code, r²SCAN DFPT Γ-point phonons, permittivity and Born charges with their ground state (8 atoms, 147 k-points, 400-point k-mesh for the density and further k-points of its own for the field's response): 86 s on 16 vCPUs (AMD EPYC).", "pydefect, finite-size charge corrections, 17 runs: 2 to 4 s each on 4 vCPUs, summing to 39 s.", "Its runs, timed or not, include those on the perfect crystal, and the semilocal search for the defect's structures."]}}